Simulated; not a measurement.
{"formula": "LaYGaAl", "space_group": "Amm2", "property": "optical response and colour of a metal", "method": {"name": "r²SCAN", "program": "dft", "known_error": "In our tests on 21 metals, its reflectance near 633 nm missed the measured one by 4 percentage points in the median, but by 19 to 28 in copper, TiN and AuAl₂, and in an earlier test by 38 in VN."}, "notes": ["The spectrum is that of independent particles, without local fields or spin–orbit coupling. The free electrons' damping isn't calculated, but taken as 0.1 eV. The transitions between bands are smeared by 0.1 eV, and their lifetimes, which would smooth peaks and dips, are left out.", "A reflectance is a flat surface's at normal incidence, and the colour is that of its mirror reflection in daylight. They and ε are means over polarisations. The film is free-standing and has that mean ε, and the sunlight is AM1.5G. The sphere is far smaller than the wavelength, and a value for a range is a mean over photon energy.", "These are the figures of the magnetic order that is given, and can change much with that order. The plasma energy and colour can be far off if the moments are false. r²SCAN misplaces the f levels of La, so the transitions from or to them are unreliable.", "The lowest plasmon is taken as the first energy at which ε₁ rises through zero with an ε₂ under 2, or under 5 if that zero is sharp. The strongest peak of energy loss can lie far higher. Over 8 eV ε₁ often grazes zero, so the plasmon can be many eV wide, and another zero could have counted. Its energy hasn't been tested against measurement."], "caution": "The crystal's structure or ground state is in some doubt; see the notes after the results.", "values": {"unscreened_plasma_energy_of_free_electrons_eV": 2.27, "least_unscreened_plasma_energy_over_polarisations_eV": 1.98, "polarisation_of_plasmon_and_onset": "along a", "lowest_plasmon_eV": 12.6, "interband_onset_eV": null, "reflectance_percent": {"450 nm": 49, "550 nm": 47, "633 nm": 48, "650 nm": 48}, "permittivity_at_633_nm": {"ε1": 2.4, "ε2": 16}, "interband_ε2": {"0.5 eV": 33, "0.75 eV": 35, "1 eV": 31, "1.25 eV": 23, "1.5 eV": 18, "2 eV": 16, "3 eV": 12, "5 eV": 11}, "colour_CIELAB": {"L*": 75, "a*": 0, "b*": -2, "C*": 2}, "sunlight_absorbed_by_an_opaque_piece_percent": 49, "daylight_through_a_10_nm_film_percent": 28, "width_of_hyperbolic_range_eV": 0.0, "absorption_of_a_small_sphere_in_water_um2_per_um3": {"400 to 700 nm": 17, "700 to 1350 nm": 6.3}, "mean_interband_ε2_from_800_to_2500_nm": 28}, "structure": {"cell": {"a": 4.211, "b": 4.508, "c": 11.361}, "sites": [["La", "2a", 0, 0, 0], ["Y", "2b", 0.5, 0, 0.2766], ["Ga", "2b", 0.5, 0, 0.5751], ["Al", "2a", 0, 0, 0.7116]], "relaxed_in": "r²SCAN", "starting_structure": "a calculated one from the Alexandria database"}, "ground_state": {"method": "r²SCAN", "program": "dft", "energy_above_hull_meV_per_atom": 41, "magnetic_order": "ferromagnetic", "kind_of_order_is_decided_in_this_method": false}, "notes_on_the_results": {"notes": ["The free electrons' plasma energy is 2.27 eV (2.7 along a, 2.0 along b and 2.1 along c). The plasmon is given for light polarised along a, where the crystal conducts best. That polarisation's ε₁ first rises through zero at 0.42 eV, but with an ε₂ of 47 that is too damped to count as a plasmon. The lowest zero that is sharp, or has little loss, is the plasmon at 12.60 eV.", "Up to 8 eV, the mean ε₂ of the transitions between bands has local peaks of 35 at 0.7 eV and 11 at 5.0 eV. For light polarised along a, the ε₂ of the transitions between bands is already over 1 at 0.3 eV, the lowest energy that is looked at, so no onset is given. A clear window, in which it stays under 1 just above the plasmon, is looked for only where the plasmon lies under 5 eV.", "At 633 nm, by axis, ε is 5.6 + 13i along a, 3.0 + 18i along b and −1.3 + 18i along c. Depending on the polarisation, it reflects 41% along a, 49% along b and 54% along c, a contrast of 13 points.", "Between 0.5 and 5 eV, a small sphere of it in water absorbs with its most prominent peak at 3.35 eV, where its cross-section for each volume is 48 μm² per μm³ and ε is −2.4 + 5.7i for the polarisation that absorbs most. The sphere's plasmon needs ε₁ near −3.5 and a small ε₂.", "From 3.38 eV to 3.89 eV, ε₁ is negative for one polarisation and positive for another, and that is the widest of several such stretches. But to count as hyperbolic it has to be larger in size than ε₂ in both, and no such range is 0.05 eV wide. Within that stretch it comes nearest at 3.58 eV, where ε is −1.1 + 8.2i along a, 1.1 + 7.6i along b and 0.39 + 6.4i along c.", "The remaining notes are on the crystal's structure and ground state.", "The magnetic order is undecided, since the lowest states are too close to rank with confidence. DFT often gives a metal weak moments that the real one lacks, so this one's may not be real."]}, "run_times": {"this_property": ["r²SCAN single point with independent-particle optics (4 atoms, 1,944 k-points, 972-point k-mesh for the optics, 68 bands, k·p interpolation between the k-points, spin-polarised): 1.7 min on 16 vCPUs (Intel Xeon)."]}}